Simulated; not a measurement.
{"material": "PdTe on GaP(001)", "family": "metallic compounds on III–V and II–VI semiconductors", "design": {"semiconductor": "GaP", "face": "(001)", "contact": "PdTe"}, "name": "PdTe on GaP(001)", "semiconductor": "GaP", "semiconductor_face": "(001)", "contact": "PdTe", "contact_structure": "relaxed from COD 1538227", "contact_space_group": "P6_3/mmc", "spin": "none, so any magnetic order is left out", "terminating_element": null, "segregated_element": null, "method": "Periodic cells of alternating semiconductor and contact, each with two interfaces and its own orientation of the contact, which takes the strain. The learned potential PET-MAD chose each cell's endings and arrangement. Our DFT code then relaxed all but the semiconductor's middle in r²SCAN (PAW, 480 eV). A barrier joins r²SCAN's Fermi level to the bulk's HSE06 band edges through the electrostatic potential in that middle, with spin–orbit coupling in the valence edge. It and the interface energy are means of the cell's two interfaces. The interface energy is against the bulk semiconductor and the strained contact, whose strain energy is the learned potential's, at the chemical potentials given, which are in the middle of any range that is left free, and against the pure element for any added atoms. That with no reservoir has each cell at the potentials that favour it least, of those that the two crystals allow. A relaxation has settled once its forces are under 0.12 eV/Å and the next step promises under 0.03 eV, or once they are under 0.35 eV/Å and two steps have gained under 0.03 eV.", "check_against_measurements": {"summary": "This method failed its comparison with measurements on such contacts. Against 47 published barriers of cleanly laid contacts on III–V crystals, nearly all pure metals and two on an antimony-covered face, it was 0.30 eV off (root mean square), and 0.19 eV too low on average. The difference between two contacts on one crystal was 0.22 eV off, which is worse than the 0.17 eV of predicting none, though the difference between two semiconductors under one metal did beat that. These compounds, the ordered alloys and interface energies are unchecked. So these values are this method's, and aren't known to be a real contact's.", "properties": {}}, "notes": ["every interface is clean and at 0 K; the search lets the outer 3 to 4 Å of each crystal mix, which for a reactive metal can take up most or all of the contact, as that may be only 11 Å thick", "the search is short and can miss the lowest arrangement, and the barriers have no image lowering or band bending", "the k-mesh is shifted to leave out the zone's centre, so states at a band's very edge aren't sampled; a negative barrier means that the Fermi level lies in the band, and its size is rough", "VASP supplied the band edges' small steps from the k-mesh to the true extrema, and the spin–orbit shift"], "caution": "Some of these results are doubtful; see the notes after them.", "electron_barrier_eV": 1.21, "hole_barrier_eV": 1.02, "hse06_band_gap_eV": 2.23, "interface_energy_J_per_m2": 0.56, "interface_energy_with_no_reservoir_J_per_m2": 0.99, "values_are": "means over the cells", "cells_without_a_result": 0, "barrier_standard_error_eV": 0.08, "barrier_standard_error_is": "from these cells' scatter", "chemical_potentials_against_the_elements_eV": {"Ga": -0.53, "P": -0.53, "Pd": -0.36, "Te": -0.36}, "cells": [{"contact_face": "(10-11)", "contact_strains_percent": [-1.6, -7.0], "area_angstrom2": 104.0, "formula": "Ga63P56Pd29Te38", "electron_barrier_eV": 1.06, "hole_barrier_eV": 1.18, "interface_energy_J_per_m2": 0.47, "rough_electron_barriers_at_the_semiconductors_upper_and_lower_faces_from_the_field_in_its_middle_eV": [0.99, 1.12], "k_mesh": [4, 2, 1], "largest_force_eV_per_angstrom": 0.108, "relaxation_settled": true, "thickest_mixed_layer_angstrom": 0.0, "contact_atoms": 67, "contact_atoms_over_3.6_angstrom_from_the_semiconductors": 52, "structure_from_the_learned_potential": {"lattice_angstrom": [[3.854, 7.707, 0.0], [-11.561, 3.854, 0.0], [-0.263, -4.265, 39.286]], "species": ["Te", "Te", "Te", "Te", "Pd", "Pd", "Pd", "Pd", "Te", "Pd", "Te", "Te", "Te", "Te", "Te", "Te", "Ga", "Ga", "Ga", "Ga", "Ga", "Ga", "Ga", "P", "P", "P", "P", "P", "P", "P", "Ga", "Ga", "Ga", "Ga", "Ga", "Ga", "Ga", "P", "P", "P", "P", "P", "P", "P", "Ga", "Ga", "Ga", "Ga", "Ga", "Ga", "Ga", "P", "P", "P", "P", "P", "P", "P", "Ga", "Ga", "Ga", "Ga", "Ga", "Ga", "Ga", "P", "P", "P", "P", "P", "P", "P", "Ga", "Ga", "Ga", "Ga", "Ga", "Ga", "Ga", "P", "P", "P", "P", "P", "P", "P", "Ga", "Ga", "Ga", "Ga", "Ga", "Ga", "Ga", "P", "P", "P", "P", "P", "P", "P", "Ga", "Ga", "Ga", "Ga", "Ga", "Ga", "Ga", "P", "P", "P", "P", "P", "P", "P", "Ga", "Ga", "Ga", "Ga", "Ga", "Ga", "Ga", "P", "P", "P", "P", "P", "P", "P", "Ga", "Ga", "Ga", "Ga", "Ga", "Ga", "Ga", "Te", "Te", "Te", "Te", "Te", "Te", "Te", "Pd", "Pd", "Pd", "Pd", "Pd", "Pd", "Pd", "Pd", "Te", "Te", "Te", "Te", "Te", "Te", "Te", "Te", "Pd", "Pd", "Pd", "Pd", "Te", "Te", "Te", "Te", "Pd", "Pd", "Pd", "Pd", "Te", "Te", "Te", "Te", "Pd", "Pd", "Pd", "Pd", "Te", "Te", "Te", "Te", "Pd", "Pd", "Pd", "Pd"], "cartesian_positions_angstrom": [[1.102, 7.568, -17.016], [-2.804, 6.64, -16.907], [-6.722, 5.59, -16.742], [-10.498, 4.561, -16.812], [-5.844, 3.206, -15.627], [-1.871, 4.505, -15.61], [1.845, 5.564, -15.369], [-6.068, 9.979, -15.168], [-5.804, 7.811, -13.522], [-0.203, 5.624, -13.544], [-1.869, 7.778, -13.409], [-9.71, 7.552, -13.423], [1.863, 7.594, -13.394], [-9.628, 4.049, -13.259], [-1.908, 3.425, -13.209], [-5.759, 4.206, -13.196], [-3.855, 7.702, -11.708], [-7.697, 7.76, -11.689], [-7.748, 11.508, -11.586], [-0.044, 7.711, -11.549], [-7.696, 3.826, -11.537], [-3.853, 3.847, -11.519], [0.024, 3.86, -11.487], [-3.844, 9.582, -10.256], [-7.718, 5.825, -10.27], [-3.844, 5.817, -10.244], [-7.71, 9.606, -10.23], [0.003, 1.889, -10.202], [-3.85, 1.916, -10.178], [-0.002, 5.798, -10.161], [-5.791, 5.795, -8.886], [-5.764, 9.616, -8.872], [-9.614, 5.778, -8.854], [-5.794, 1.916, -8.846], [-1.916, 1.929, -8.824], [1.941, 5.777, -8.826], [-1.949, 5.806, -8.826], [-5.79, 3.86, -7.517], [-9.622, 3.838, -7.513], [-5.783, 7.701, -7.505], [-1.935, 3.866, -7.489], [-9.633, 7.7, -7.489], [1.942, 7.705, -7.479], [-1.929, 7.719, -7.469], [0.022, 0.001, -6.127], [-0.001, 3.856, -6.126], [-7.706, 3.855, -6.133], [-7.702, 7.706, -6.127], [0.008, 7.709, -6.12], [-3.867, 3.855, -6.132], [-3.865, 7.709, -6.122], [0.0, 1.927, -4.769], [0.0, 5.781, -4.769], [-7.708, 5.781, -4.769], [-7.708, 9.634, -4.769], [-3.854, 1.927, -4.769], [-3.854, 5.781, -4.769], [-3.854, 9.634, -4.769], [-5.781, 9.634, -3.406], [-9.634, 5.781, -3.406], [-1.927, 9.634, -3.406], [-5.781, 5.781, -3.406], [1.927, 5.781, -3.406], [-1.927, 1.927, -3.406], [-1.927, 5.781, -3.406], [-9.634, 3.854, -2.044], [1.927, 3.854, -2.044], [-5.781, 3.854, -2.044], [-5.781, 7.708, -2.044], [1.927, 7.708, -2.044], [-1.927, 3.854, -2.044], [-1.927, 7.708, -2.044], [-3.854, 7.708, -0.681], [-7.708, 3.854, -0.681], [0.0, 7.708, -0.681], [-3.854, 3.854, -0.681], [-7.708, 7.708, -0.681], [3.854, 7.708, -0.681], [0.0, 3.854, -0.681], [-3.854, 9.634, 0.681], [-7.708, 5.781, 0.681], [-3.854, 1.927, 0.681], [-3.854, 5.781, 0.681], [-7.708, 9.634, 0.681], [0.0, 1.927, 0.681], [0.0, 5.781, 0.681], [-1.927, 5.781, 2.044], [-1.927, 9.634, 2.044], [1.927, 5.781, 2.044], [-1.927, 1.927, 2.044], [-5.781, 5.781, 2.044], [-5.781, 9.634, 2.044], [-9.634, 5.781, 2.044], [-1.927, 7.708, 3.406], [-5.781, 3.854, 3.406], [1.927, 7.708, 3.406], [-1.927, 3.854, 3.406], [-5.781, 7.708, 3.406], [-9.634, 3.854, 3.406], [1.927, 3.854, 3.406], [0.0, 3.854, 4.769], [0.0, 7.708, 4.769], [-7.708, 7.708, 4.769], [3.854, 7.708, 4.769], [-3.854, 3.854, 4.769], [-3.854, 7.708, 4.769], [-7.708, 3.854, 4.769], [-0.006, 5.773, 6.128], [-3.853, 1.924, 6.142], [-7.708, 9.625, 6.14], [0.012, 1.928, 6.144], [-3.858, 5.781, 6.132], [-3.864, 9.632, 6.14], [-7.708, 5.788, 6.138], [-1.931, 5.766, 7.47], [-1.932, 9.632, 7.484], [-5.779, 5.807, 7.483], [1.914, 5.763, 7.478], [-1.914, 1.92, 7.494], [-5.79, 9.63, 7.504], [-9.619, 5.781, 7.502], [-5.782, 3.878, 8.824], [-1.935, 7.682, 8.834], [1.929, 7.677, 8.838], [-9.631, 3.856, 8.862], [-1.921, 3.857, 8.866], [-5.795, 7.708, 8.902], [1.921, 3.854, 8.895], [-7.691, 3.808, 10.188], [-3.87, 3.814, 10.179], [-0.006, 7.724, 10.165], [-3.838, 7.762, 10.22], [-7.714, 11.546, 10.201], [-0.003, 3.801, 10.25], [-7.731, 7.791, 10.273], [-3.923, 1.909, 11.913], [-3.578, 9.648, 11.955], [-7.901, 5.739, 11.954], [-3.899, 5.764, 11.952], [-0.401, 1.869, 11.966], [-7.344, 9.702, 12.012], [0.091, 5.812, 11.966], [-9.907, 5.05, 13.539], [-5.904, 5.537, 13.664], [-1.918, 5.872, 13.726], [2.088, 6.359, 13.648], [-2.526, 7.865, 15.846], [-6.421, 6.963, 16.007], [-2.473, 1.166, 15.658], [1.316, 2.217, 16.024], [-4.951, 9.082, 15.366], [-4.988, 2.359, 15.34], [-1.14, 3.443, 15.34], [-8.814, 8.232, 15.437], [-0.091, 6.697, 15.529], [-4.008, 5.696, 15.58], [-0.065, 0.016, 15.325], [-7.871, 4.772, 15.437], [-3.316, 3.516, 17.132], [-7.161, 2.608, 17.127], [0.535, 4.628, 17.157], [-7.096, 9.495, 17.084], [-2.509, 7.795, 18.682], [-6.33, 6.79, 18.711], [-2.467, 1.019, 18.549], [1.422, 1.958, 18.658], [-3.898, 5.574, 19.228], [-7.721, 4.59, 19.224], [-0.058, 6.566, 19.189], [-0.04, -0.198, 19.131], [-1.51, 4.366, 19.018], [-5.335, 3.37, 19.035], [2.364, 5.34, 19.059], [-9.184, 2.428, 19.075], [-4.675, 1.24, 20.536], [-4.716, 7.952, 20.603], [-0.829, 2.183, 20.432], [-8.51, 6.984, 20.516], [-4.063, 5.691, 22.056], [-7.899, 4.741, 22.131], [-0.126, 6.792, 22.063], [-0.113, 0.021, 21.996], [-5.517, 3.513, 22.26], [-9.361, 2.558, 22.291], [-1.596, 4.538, 21.9], [2.28, 5.508, 21.983]]}, "structure_relaxed_in_r2scan": {"lattice_angstrom": [[3.854, 7.707, 0.0], [-11.561, 3.854, 0.0], [-0.121, -4.318, 39.316]], "species": ["Te", "Te", "Te", "Te", "Pd", "Pd", "Pd", "Pd", "Te", "Pd", "Te", "Te", "Te", "Te", "Te", "Te", "Ga", "Ga", "Ga", "Ga", "Ga", "Ga", "Ga", "P", "P", "P", "P", "P", "P", "P", "Ga", "Ga", "Ga", "Ga", "Ga", "Ga", "Ga", "P", "P", "P", "P", "P", "P", "P", "Ga", "Ga", "Ga", "Ga", "Ga", "Ga", "Ga", "P", "P", "P", "P", "P", "P", "P", "Ga", "Ga", "Ga", "Ga", "Ga", "Ga", "Ga", "P", "P", "P", "P", "P", "P", "P", "Ga", "Ga", "Ga", "Ga", "Ga", "Ga", "Ga", "P", "P", "P", "P", "P", "P", "P", "Ga", "Ga", "Ga", "Ga", "Ga", "Ga", "Ga", "P", "P", "P", "P", "P", "P", "P", "Ga", "Ga", "Ga", "Ga", "Ga", "Ga", "Ga", "P", "P", "P", "P", "P", "P", "P", "Ga", "Ga", "Ga", "Ga", "Ga", "Ga", "Ga", "P", "P", "P", "P", "P", "P", "P", "Ga", "Ga", "Ga", "Ga", "Ga", "Ga", "Ga", "Te", "Te", "Te", "Te", "Te", "Te", "Te", "Pd", "Pd", "Pd", "Pd", "Pd", "Pd", "Pd", "Pd", "Te", "Te", "Te", "Te", "Te", "Te", "Te", "Te", "Pd", "Pd", "Pd", "Pd", "Te", "Te", "Te", "Te", "Pd", "Pd", "Pd", "Pd", "Te", "Te", "Te", "Te", "Pd", "Pd", "Pd", "Pd", "Te", "Te", "Te", "Te", "Pd", "Pd", "Pd", "Pd"], "cartesian_positions_angstrom": [[1.068, 7.611, -17.03], [-2.813, 6.669, -16.99], [-6.685, 5.617, -16.878], [-10.504, 4.601, -16.886], [-5.809, 3.26, -15.687], [-1.89, 4.487, -15.701], [1.918, 5.498, -15.441], [-6.025, 9.888, -15.189], [-5.818, 7.786, -13.515], [-0.131, 5.644, -13.565], [-1.861, 7.777, -13.385], [-9.721, 7.54, -13.392], [1.841, 7.6, -13.416], [-9.608, 3.951, -13.303], [-1.889, 3.484, -13.257], [-5.747, 4.219, -13.231], [-3.853, 7.714, -11.71], [-7.721, 7.759, -11.685], [-7.751, 11.486, -11.629], [-0.023, 7.715, -11.558], [-7.678, 3.83, -11.559], [-3.828, 3.866, -11.555], [0.015, 3.85, -11.497], [-3.837, 9.597, -10.254], [-7.722, 5.816, -10.28], [-3.841, 5.823, -10.258], [-7.721, 9.609, -10.232], [-0.008, 1.87, -10.233], [-3.844, 1.935, -10.2], [-0.007, 5.796, -10.162], [-5.787, 5.796, -8.904], [-5.769, 9.621, -8.886], [-9.629, 5.771, -8.877], [-5.782, 1.921, -8.856], [-1.92, 1.918, -8.842], [1.929, 5.773, -8.828], [-1.947, 5.804, -8.833], [-5.791, 3.868, -7.52], [-9.624, 3.842, -7.514], [-5.78, 7.705, -7.508], [-1.937, 3.858, -7.493], [-9.637, 7.69, -7.49], [1.935, 7.702, -7.477], [-1.927, 7.72, -7.472], [0.015, 0.0, -6.132], [-0.006, 3.855, -6.132], [-7.706, 3.854, -6.138], [-7.704, 7.704, -6.135], [0.004, 7.707, -6.122], [-3.867, 3.853, -6.138], [-3.862, 7.709, -6.128], [0.0, 1.927, -4.769], [0.0, 5.781, -4.769], [-7.708, 5.781, -4.769], [-7.708, 9.634, -4.769], [-3.854, 1.927, -4.769], [-3.854, 5.781, -4.769], [-3.854, 9.634, -4.769], [-5.781, 9.634, -3.406], [-9.634, 5.781, -3.406], [-1.927, 9.634, -3.406], [-5.781, 5.781, -3.406], [1.927, 5.781, -3.406], [-1.927, 1.927, -3.406], [-1.927, 5.781, -3.406], [-9.634, 3.854, -2.044], [1.927, 3.854, -2.044], [-5.781, 3.854, -2.044], [-5.781, 7.708, -2.044], [1.927, 7.708, -2.044], [-1.927, 3.854, -2.044], [-1.927, 7.708, -2.044], [-3.854, 7.708, -0.681], [-7.708, 3.854, -0.681], [0.0, 7.708, -0.681], [-3.854, 3.854, -0.681], [-7.708, 7.708, -0.681], [3.854, 7.708, -0.681], [0.0, 3.854, -0.681], [-3.854, 9.634, 0.681], [-7.708, 5.781, 0.681], [-3.854, 1.927, 0.681], [-3.854, 5.781, 0.681], [-7.708, 9.634, 0.681], [0.0, 1.927, 0.681], [0.0, 5.781, 0.681], [-1.927, 5.781, 2.044], [-1.927, 9.634, 2.044], [1.927, 5.781, 2.044], [-1.927, 1.927, 2.044], [-5.781, 5.781, 2.044], [-5.781, 9.634, 2.044], [-9.634, 5.781, 2.044], [-1.927, 7.708, 3.406], [-5.781, 3.854, 3.406], [1.927, 7.708, 3.406], [-1.927, 3.854, 3.406], [-5.781, 7.708, 3.406], [-9.634, 3.854, 3.406], [1.927, 3.854, 3.406], [0.0, 3.854, 4.769], [0.0, 7.708, 4.769], [-7.708, 7.708, 4.769], [3.854, 7.708, 4.769], [-3.854, 3.854, 4.769], [-3.854, 7.708, 4.769], [-7.708, 3.854, 4.769], [-0.01, 5.775, 6.121], [-3.858, 1.928, 6.141], [-7.719, 9.63, 6.134], [0.0, 1.929, 6.141], [-3.856, 5.781, 6.129], [-3.87, 9.634, 6.137], [-7.706, 5.787, 6.13], [-1.931, 5.767, 7.483], [-1.941, 9.638, 7.494], [-5.782, 5.805, 7.489], [1.905, 5.766, 7.482], [-1.927, 1.925, 7.508], [-5.8, 9.632, 7.506], [-9.625, 5.781, 7.494], [-5.789, 3.882, 8.839], [-1.955, 7.688, 8.84], [1.911, 7.677, 8.846], [-9.652, 3.863, 8.86], [-1.919, 3.861, 8.881], [-5.807, 7.712, 8.899], [1.919, 3.852, 8.879], [-7.714, 3.837, 10.198], [-3.874, 3.815, 10.199], [-0.028, 7.707, 10.18], [-3.858, 7.781, 10.228], [-7.733, 11.542, 10.215], [0.011, 3.796, 10.263], [-7.744, 7.797, 10.272], [-3.886, 1.898, 11.906], [-3.596, 9.678, 11.941], [-7.92, 5.766, 11.955], [-3.911, 5.784, 11.934], [-0.357, 1.863, 11.979], [-7.383, 9.698, 12.017], [0.084, 5.796, 11.966], [-9.898, 4.988, 13.543], [-5.922, 5.548, 13.65], [-1.947, 5.847, 13.727], [2.064, 6.465, 13.652], [-2.558, 7.942, 15.825], [-6.478, 7.029, 15.999], [-2.507, 1.282, 15.721], [1.292, 2.282, 16.028], [-4.985, 9.121, 15.364], [-4.996, 2.444, 15.372], [-1.167, 3.539, 15.354], [-8.856, 8.294, 15.426], [-0.098, 6.798, 15.532], [-4.008, 5.752, 15.543], [-0.133, 0.077, 15.347], [-7.886, 4.822, 15.457], [-3.387, 3.649, 17.163], [-7.231, 2.716, 17.099], [0.503, 4.724, 17.141], [-7.158, 9.604, 17.063], [-2.433, 7.756, 18.692], [-6.268, 6.713, 18.7], [-2.416, 1.029, 18.602], [1.453, 1.908, 18.663], [-3.83, 5.528, 19.254], [-7.718, 4.522, 19.202], [0.008, 6.539, 19.226], [-0.032, -0.247, 19.189], [-1.451, 4.361, 19.009], [-5.335, 3.377, 19.057], [2.394, 5.296, 19.03], [-9.209, 2.381, 19.035], [-4.588, 1.217, 20.501], [-4.648, 7.92, 20.552], [-0.717, 2.167, 20.433], [-8.445, 6.941, 20.476], [-3.94, 5.695, 22.086], [-7.769, 4.708, 22.106], [0.036, 6.715, 22.053], [0.044, -0.015, 22.028], [-5.393, 3.527, 22.001], [-9.201, 2.524, 22.17], [-1.509, 4.559, 21.747], [2.423, 5.494, 21.862]]}}, {"contact_face": "(0001)", "contact_strains_percent": [6.4, 5.3], "area_angstrom2": 118.8, "formula": "Ga72P64Pd35Te42", "electron_barrier_eV": 1.24, "hole_barrier_eV": 1.0, "interface_energy_J_per_m2": 0.44, "rough_electron_barriers_at_the_semiconductors_upper_and_lower_faces_from_the_field_in_its_middle_eV": [1.36, 1.12], "k_mesh": [4, 2, 1], "largest_force_eV_per_angstrom": 0.059, "relaxation_settled": true, "thickest_mixed_layer_angstrom": 0.0, "contact_atoms": 77, "contact_atoms_over_3.6_angstrom_from_the_semiconductors": 60, "structure_from_the_learned_potential": {"lattice_angstrom": [[-7.707, 0.0, 0.0], [-3.854, -15.415, 0.0], [0.748, 4.055, 39.293]], "species": ["Te", "Te", "Te", "Te", "Te", "Te", "Te", "Pd", "Pd", "Pd", "Pd", "Pd", "Pd", "Te", "Te", "Te", "Te", "Pd", "Te", "Te", "Te", "Ga", "Ga", "Ga", "Ga", "Ga", "Ga", "Ga", "Ga", "P", "P", "P", "P", "P", "P", "P", "P", "Ga", "Ga", "Ga", "Ga", "Ga", "Ga", "Ga", "Ga", "P", "P", "P", "P", "P", "P", "P", "P", "Ga", "Ga", "Ga", "Ga", "Ga", "Ga", "Ga", "Ga", "P", "P", "P", "P", "P", "P", "P", "P", "Ga", "Ga", "Ga", "Ga", "Ga", "Ga", "Ga", "Ga", "P", "P", "P", "P", "P", "P", "P", "P", "Ga", "Ga", "Ga", "Ga", "Ga", "Ga", "Ga", "Ga", "P", "P", "P", "P", "P", "P", "P", "P", "Ga", "Ga", "Ga", "Ga", "Ga", "Ga", "Ga", "Ga", "P", "P", "P", "P", "P", "P", "P", "P", "Ga", "Ga", "Ga", "Ga", "Ga", "Ga", "Ga", "Ga", "P", "P", "P", "P", "P", "P", "P", "P", "Ga", "Ga", "Ga", "Ga", "Ga", "Ga", "Ga", "Ga", "P", "P", "P", "P", "P", "P", "P", "P", "Ga", "Ga", "Ga", "Ga", "Ga", "Ga", "Ga", "Ga", "Te", "Te", "Te", "Te", "Te", "Pd", "Pd", "Te", "Te", "Pd", "Pd", "Pd", "Pd", "Pd", "Te", "Te", "Te", "Te", "Te", "Te", "Te", "Pd", "Pd", "Pd", "Pd", "Pd", "Pd", "Pd", "Te", "Te", "Te", "Te", "Te", "Te", "Te", "Pd", "Pd", "Pd", "Pd", "Pd", "Pd", "Pd", "Te", "Te", "Te", "Te", "Te", "Te", "Te", "Pd", "Pd", "Pd", "Pd", "Pd", "Pd", "Pd"], "cartesian_positions_angstrom": [[-7.935, -1.615, -16.483], [-7.95, -5.911, -16.413], [-7.734, -10.325, -16.491], [-3.878, -12.713, -16.49], [-7.642, -14.88, -16.324], [-3.808, -8.156, -16.273], [-4.176, -3.845, -15.724], [-6.082, -13.247, -14.985], [-9.959, -9.846, -14.974], [-6.066, -8.939, -14.953], [-9.931, -14.18, -15.005], [-2.6, -1.849, -14.857], [-2.623, -5.849, -14.814], [-5.752, -11.131, -13.394], [-9.604, -11.985, -13.415], [-5.786, -15.244, -13.267], [-9.632, -7.867, -13.246], [-5.681, -3.992, -13.366], [-5.768, -0.81, -13.281], [-5.767, -6.883, -13.251], [-1.916, -3.831, -13.226], [-7.679, -11.556, -11.651], [-3.81, -11.566, -11.653], [-7.624, -0.094, -11.565], [-3.904, -0.062, -11.562], [-7.629, -7.607, -11.533], [-7.314, -3.868, -11.593], [-3.887, -7.636, -11.534], [-4.055, -3.859, -11.573], [-3.845, -13.506, -10.29], [-7.7, -9.621, -10.282], [-7.716, -13.489, -10.278], [-3.858, -9.636, -10.273], [-7.722, -1.981, -10.189], [-7.728, -5.727, -10.161], [-3.849, -1.953, -10.178], [-3.839, -5.748, -10.157], [-5.778, -13.528, -8.895], [-9.631, -9.594, -8.887], [-9.636, -13.458, -8.879], [-5.78, -9.664, -8.875], [-1.927, -1.968, -8.819], [-1.926, -5.742, -8.794], [-5.788, -1.913, -8.823], [-5.785, -5.79, -8.813], [-9.635, -11.533, -7.526], [-5.78, -11.593, -7.527], [-1.924, -0.011, -7.504], [-9.632, -7.703, -7.491], [-9.634, -15.384, -7.502], [-5.779, -7.739, -7.498], [-5.78, -3.85, -7.476], [-1.929, -3.849, -7.433], [-3.853, 0.004, -6.131], [-7.707, -11.562, -6.14], [-7.702, -7.711, -6.126], [0.003, 0.005, -6.13], [-3.853, -11.56, -6.139], [-3.854, -7.711, -6.126], [-3.866, -3.851, -6.107], [-7.695, -3.851, -6.108], [-7.708, -13.488, -4.769], [-7.708, -9.634, -4.769], [-7.708, -5.781, -4.769], [-3.854, -13.488, -4.769], [-3.854, -9.634, -4.769], [-3.854, -5.781, -4.769], [-3.854, -1.927, -4.769], [-7.708, -1.927, -4.769], [-1.927, -1.927, -3.406], [-5.781, -13.488, -3.406], [-5.781, -9.634, -3.406], [-5.781, -1.927, -3.406], [-9.634, -13.488, -3.406], [-9.634, -9.634, -3.406], [-1.927, -5.781, -3.406], [-5.781, -5.781, -3.406], [-1.927, 0.0, -2.044], [-5.781, -11.561, -2.044], [-5.781, -7.708, -2.044], [-5.781, 0.0, -2.044], [-9.634, -11.561, -2.044], [-1.927, -7.708, -2.044], [-1.927, -3.854, -2.044], [-5.781, -3.854, -2.044], [-7.708, -3.854, -0.681], [-3.854, -15.415, -0.681], [-3.854, -11.561, -0.681], [-3.854, -3.854, -0.681], [-7.708, -15.415, -0.681], [-7.708, -11.561, -0.681], [-7.708, -7.708, -0.681], [-3.854, -7.708, -0.681], [-7.708, -1.927, 0.681], [-3.854, -13.488, 0.681], [-3.854, -9.634, 0.681], [-3.854, -1.927, 0.681], [-7.708, -13.488, 0.681], [-7.708, -9.634, 0.681], [-7.708, -5.781, 0.681], [-3.854, -5.781, 0.681], [-5.781, -5.781, 2.044], [-5.781, -1.927, 2.044], [-9.634, -13.488, 2.044], [-1.927, -5.781, 2.044], [-1.927, -1.927, 2.044], [-5.781, -13.488, 2.044], [-5.781, -9.634, 2.044], [-9.634, -9.634, 2.044], [-5.781, -3.854, 3.406], [-5.781, 0.0, 3.406], [-9.634, -11.561, 3.406], [-1.927, -3.854, 3.406], [-1.927, 0.0, 3.406], [-5.781, -11.561, 3.406], [-5.781, -7.708, 3.406], [-9.634, -7.708, 3.406], [-3.854, -7.708, 4.769], [-3.854, -3.854, 4.769], [-7.708, -15.415, 4.769], [-7.708, -7.708, 4.769], [-7.708, -3.854, 4.769], [-3.854, -15.415, 4.769], [-3.854, -11.561, 4.769], [-7.708, -11.561, 4.769], [-3.847, -5.782, 6.135], [-3.848, -1.927, 6.153], [-7.701, -13.488, 6.136], [-7.694, -5.774, 6.095], [-7.719, -1.928, 6.214], [-3.841, -13.496, 6.097], [-3.877, -9.641, 6.114], [-7.73, -9.631, 6.113], [-9.661, -9.613, 7.464], [-5.801, -5.784, 7.472], [-5.808, -9.656, 7.465], [-9.654, -13.483, 7.473], [-1.882, -5.763, 7.458], [-5.737, -13.503, 7.459], [-5.739, -1.926, 7.562], [-1.978, -1.929, 7.611], [-9.65, -11.53, 8.805], [-5.797, -7.739, 8.804], [-1.95, -7.678, 8.82], [-5.811, -11.592, 8.823], [-9.601, -15.365, 8.907], [-5.748, -3.903, 8.906], [-5.812, -15.337, 8.944], [-1.962, -3.934, 8.948], [-3.88, -7.28, 10.126], [-7.738, -11.996, 10.134], [-3.881, -11.464, 10.14], [-7.732, -7.805, 10.142], [-7.734, -14.711, 10.247], [-3.884, -4.554, 10.249], [-7.695, -3.898, 10.234], [-11.548, -15.361, 10.237], [-3.646, -9.37, 11.82], [-7.501, -9.902, 11.825], [-7.388, -1.923, 11.917], [-7.498, -5.914, 11.931], [-3.656, -13.348, 11.941], [-4.688, -6.19, 12.246], [-8.556, -13.075, 12.26], [-3.518, -0.048, 12.738], [-3.52, -3.796, 12.736], [-2.049, -5.931, 13.512], [-5.922, -13.33, 13.536], [-5.617, -8.732, 13.399], [-9.473, -10.527, 13.41], [-1.725, -1.913, 13.644], [-4.997, -6.512, 14.863], [-8.853, -12.752, 14.88], [-8.976, -8.272, 14.845], [-5.148, -10.99, 14.852], [-4.91, -15.228, 15.246], [-1.066, -4.016, 15.209], [-5.168, -1.906, 15.18], [-6.57, -8.545, 16.02], [-2.678, -6.306, 16.201], [-6.294, -4.106, 16.27], [-6.553, -12.915, 16.229], [-10.452, -10.78, 16.018], [-2.705, -1.9, 16.234], [-10.124, -15.138, 16.336], [-7.334, -6.394, 17.608], [-3.61, -4.119, 17.644], [-7.174, -1.959, 17.859], [-7.348, -10.696, 17.649], [-3.518, -8.548, 17.519], [-7.479, -15.13, 17.662], [-3.425, -12.902, 17.683], [-5.918, -8.525, 18.822], [-2.056, -6.472, 18.888], [-5.983, -4.286, 19.033], [-5.896, -12.913, 18.904], [-9.831, -10.612, 18.795], [-2.025, -2.028, 18.924], [-9.798, -15.176, 19.156], [-4.602, -6.377, 20.246], [-0.817, -4.221, 20.185], [-4.596, -1.851, 20.649], [-4.626, -10.67, 20.126], [-8.486, -8.64, 20.278], [-4.735, -15.154, 20.253], [-8.423, -13.066, 20.546], [-5.822, -8.572, 21.641], [-1.998, -6.35, 21.664], [-5.935, -3.987, 21.76], [-5.796, -13.015, 21.662], [-9.785, -10.848, 21.598], [-1.94, -1.869, 21.692], [-9.609, -15.142, 21.978]]}, "structure_relaxed_in_r2scan": {"lattice_angstrom": [[-7.707, 0.0, 0.0], [-3.854, -15.415, 0.0], [0.777, 4.009, 39.287]], "species": ["Te", "Te", "Te", "Te", "Te", "Te", "Te", "Pd", "Pd", "Pd", "Pd", "Pd", "Pd", "Te", "Te", "Te", "Te", "Pd", "Te", "Te", "Te", "Ga", "Ga", "Ga", "Ga", "Ga", "Ga", "Ga", "Ga", "P", "P", "P", "P", "P", "P", "P", "P", "Ga", "Ga", "Ga", "Ga", "Ga", "Ga", "Ga", "Ga", "P", "P", "P", "P", "P", "P", "P", "P", "Ga", "Ga", "Ga", "Ga", "Ga", "Ga", "Ga", "Ga", "P", "P", "P", "P", "P", "P", "P", "P", "Ga", "Ga", "Ga", "Ga", "Ga", "Ga", "Ga", "Ga", "P", "P", "P", "P", "P", "P", "P", "P", "Ga", "Ga", "Ga", "Ga", "Ga", "Ga", "Ga", "Ga", "P", "P", "P", "P", "P", "P", "P", "P", "Ga", "Ga", "Ga", "Ga", "Ga", "Ga", "Ga", "Ga", "P", "P", "P", "P", "P", "P", "P", "P", "Ga", "Ga", "Ga", "Ga", "Ga", "Ga", "Ga", "Ga", "P", "P", "P", "P", "P", "P", "P", "P", "Ga", "Ga", "Ga", "Ga", "Ga", "Ga", "Ga", "Ga", "P", "P", "P", "P", "P", "P", "P", "P", "Ga", "Ga", "Ga", "Ga", "Ga", "Ga", "Ga", "Ga", "Te", "Te", "Te", "Te", "Te", "Pd", "Pd", "Te", "Te", "Pd", "Pd", "Pd", "Pd", "Pd", "Te", "Te", "Te", "Te", "Te", "Te", "Te", "Pd", "Pd", "Pd", "Pd", "Pd", "Pd", "Pd", "Te", "Te", "Te", "Te", "Te", "Te", "Te", "Pd", "Pd", "Pd", "Pd", "Pd", "Pd", "Pd", "Te", "Te", "Te", "Te", "Te", "Te", "Te", "Pd", "Pd", "Pd", "Pd", "Pd", "Pd", "Pd"], "cartesian_positions_angstrom": [[-7.98, -1.578, -16.503], [-8.01, -5.898, -16.453], [-7.748, -10.29, -16.522], [-3.896, -12.67, -16.486], [-7.66, -14.832, -16.35], [-3.813, -8.138, -16.29], [-4.126, -3.869, -15.853], [-6.062, -13.262, -14.97], [-9.934, -9.815, -14.969], [-6.0, -9.013, -14.934], [-9.902, -14.114, -15.0], [-2.613, -1.884, -14.871], [-2.679, -5.879, -14.778], [-5.772, -11.171, -13.37], [-9.627, -11.944, -13.405], [-5.779, -15.287, -13.282], [-9.622, -7.853, -13.224], [-5.627, -4.034, -13.404], [-5.767, -0.75, -13.311], [-5.763, -6.945, -13.276], [-1.912, -3.845, -13.22], [-7.705, -11.564, -11.645], [-3.828, -11.554, -11.645], [-7.627, -0.087, -11.576], [-3.901, -0.065, -11.582], [-7.621, -7.614, -11.532], [-7.304, -3.869, -11.646], [-3.892, -7.635, -11.542], [-4.049, -3.86, -11.579], [-3.849, -13.506, -10.291], [-7.707, -9.621, -10.276], [-7.72, -13.498, -10.281], [-3.866, -9.628, -10.267], [-7.714, -1.986, -10.208], [-7.72, -5.719, -10.174], [-3.844, -1.952, -10.188], [-3.836, -5.748, -10.161], [-5.781, -13.529, -8.903], [-9.637, -9.595, -8.889], [-9.64, -13.463, -8.887], [-5.786, -9.667, -8.877], [-1.92, -1.967, -8.837], [-1.921, -5.744, -8.81], [-5.787, -1.912, -8.842], [-5.785, -5.793, -8.826], [-9.637, -11.536, -7.525], [-5.783, -11.594, -7.524], [-1.923, -0.012, -7.507], [-9.631, -7.7, -7.492], [-9.634, -15.388, -7.503], [-5.78, -7.738, -7.498], [-5.78, -3.849, -7.481], [-1.927, -3.848, -7.442], [-3.851, 0.003, -6.137], [-7.71, -11.563, -6.144], [-7.705, -7.712, -6.13], [0.001, 0.003, -6.135], [-3.856, -11.562, -6.144], [-3.854, -7.712, -6.131], [-3.864, -3.852, -6.115], [-7.697, -3.852, -6.116], [-7.708, -13.488, -4.769], [-7.708, -9.634, -4.769], [-7.708, -5.781, -4.769], [-3.854, -13.488, -4.769], [-3.854, -9.634, -4.769], [-3.854, -5.781, -4.769], [-3.854, -1.927, -4.769], [-7.708, -1.927, -4.769], [-1.927, -1.927, -3.406], [-5.781, -13.488, -3.406], [-5.781, -9.634, -3.406], [-5.781, -1.927, -3.406], [-9.634, -13.488, -3.406], [-9.634, -9.634, -3.406], [-1.927, -5.781, -3.406], [-5.781, -5.781, -3.406], [-1.927, 0.0, -2.044], [-5.781, -11.561, -2.044], [-5.781, -7.708, -2.044], [-5.781, 0.0, -2.044], [-9.634, -11.561, -2.044], [-1.927, -7.708, -2.044], [-1.927, -3.854, -2.044], [-5.781, -3.854, -2.044], [-7.708, -3.854, -0.681], [-3.854, -15.415, -0.681], [-3.854, -11.561, -0.681], [-3.854, -3.854, -0.681], [-7.708, -15.415, -0.681], [-7.708, -11.561, -0.681], [-7.708, -7.708, -0.681], [-3.854, -7.708, -0.681], [-7.708, -1.927, 0.681], [-3.854, -13.488, 0.681], [-3.854, -9.634, 0.681], [-3.854, -1.927, 0.681], [-7.708, -13.488, 0.681], [-7.708, -9.634, 0.681], [-7.708, -5.781, 0.681], [-3.854, -5.781, 0.681], [-5.781, -5.781, 2.044], [-5.781, -1.927, 2.044], [-9.634, -13.488, 2.044], [-1.927, -5.781, 2.044], [-1.927, -1.927, 2.044], [-5.781, -13.488, 2.044], [-5.781, -9.634, 2.044], [-9.634, -9.634, 2.044], [-5.781, -3.854, 3.406], [-5.781, 0.0, 3.406], [-9.634, -11.561, 3.406], [-1.927, -3.854, 3.406], [-1.927, 0.0, 3.406], [-5.781, -11.561, 3.406], [-5.781, -7.708, 3.406], [-9.634, -7.708, 3.406], [-3.854, -7.708, 4.769], [-3.854, -3.854, 4.769], [-7.708, -15.415, 4.769], [-7.708, -7.708, 4.769], [-7.708, -3.854, 4.769], [-3.854, -15.415, 4.769], [-3.854, -11.561, 4.769], [-7.708, -11.561, 4.769], [-3.853, -5.78, 6.136], [-3.852, -1.925, 6.158], [-7.708, -13.487, 6.136], [-7.694, -5.774, 6.095], [-7.721, -1.926, 6.209], [-3.842, -13.493, 6.096], [-3.878, -9.638, 6.114], [-7.732, -9.631, 6.114], [-9.664, -9.615, 7.468], [-5.808, -5.78, 7.486], [-5.811, -9.653, 7.467], [-9.662, -13.484, 7.488], [-1.884, -5.753, 7.455], [-5.739, -13.512, 7.456], [-5.749, -1.922, 7.572], [-1.977, -1.924, 7.606], [-9.669, -11.522, 8.819], [-5.812, -7.743, 8.812], [-1.954, -7.674, 8.808], [-5.816, -11.592, 8.811], [-9.603, -15.365, 8.924], [-5.748, -3.894, 8.918], [-5.823, -15.34, 8.942], [-1.969, -3.923, 8.94], [-3.888, -7.265, 10.114], [-7.746, -11.999, 10.127], [-3.908, -11.436, 10.154], [-7.753, -7.829, 10.154], [-7.731, -14.691, 10.262], [-3.878, -4.569, 10.254], [-7.707, -3.905, 10.229], [-11.563, -15.35, 10.235], [-3.613, -9.341, 11.803], [-7.473, -9.92, 11.816], [-7.374, -1.921, 11.902], [-7.508, -5.923, 11.926], [-3.661, -13.33, 11.942], [-4.705, -6.185, 12.226], [-8.569, -13.07, 12.253], [-3.501, -0.048, 12.732], [-3.5, -3.788, 12.727], [-2.018, -5.904, 13.508], [-5.875, -13.346, 13.541], [-5.586, -8.751, 13.405], [-9.453, -10.505, 13.431], [-1.693, -1.906, 13.623], [-4.987, -6.542, 14.854], [-8.863, -12.728, 14.881], [-8.97, -8.239, 14.854], [-5.152, -10.993, 14.88], [-4.878, -15.241, 15.261], [-1.037, -3.999, 15.21], [-5.156, -1.941, 15.197], [-6.588, -8.574, 16.017], [-2.666, -6.304, 16.187], [-6.276, -4.152, 16.245], [-6.545, -12.926, 16.205], [-10.476, -10.806, 16.031], [-2.671, -1.905, 16.247], [-10.09, -15.132, 16.309], [-7.323, -6.382, 17.624], [-3.59, -4.135, 17.685], [-7.187, -1.971, 17.826], [-7.299, -10.716, 17.687], [-3.451, -8.563, 17.554], [-7.481, -15.128, 17.662], [-3.409, -12.949, 17.693], [-5.895, -8.526, 18.809], [-2.065, -6.439, 18.881], [-5.979, -4.286, 19.044], [-5.892, -12.945, 18.884], [-9.803, -10.639, 18.784], [-2.023, -2.017, 18.93], [-9.805, -15.145, 19.15], [-4.601, -6.384, 20.236], [-0.839, -4.255, 20.139], [-4.602, -1.856, 20.647], [-4.61, -10.667, 20.135], [-8.472, -8.637, 20.254], [-4.767, -15.15, 20.189], [-8.433, -13.067, 20.539], [-5.844, -8.562, 21.658], [-1.987, -6.411, 21.675], [-5.847, -4.005, 21.814], [-5.8, -12.991, 21.647], [-9.794, -10.846, 21.617], [-2.015, -1.809, 21.701], [-9.636, -15.153, 21.995]]}}, {"contact_face": "(10-10)", "contact_strains_percent": [-2.3, -5.1], "area_angstrom2": 89.1, "formula": "Ga55P48Pd32Te32", "electron_barrier_eV": 1.34, "hole_barrier_eV": 0.9, "interface_energy_J_per_m2": 0.77, "rough_electron_barriers_at_the_semiconductors_upper_and_lower_faces_from_the_field_in_its_middle_eV": [1.39, 1.28], "k_mesh": [6, 2, 1], "largest_force_eV_per_angstrom": 0.067, "relaxation_settled": true, "thickest_mixed_layer_angstrom": 2.2, "contact_atoms": 64, "contact_atoms_over_3.6_angstrom_from_the_semiconductors": 43, "structure_from_the_learned_potential": {"lattice_angstrom": [[3.854, 3.854, 0.0], [-11.561, 11.561, 0.0], [-4.644, 1.665, 39.684]], "species": ["Te", "Te", "Te", "Te", "Pd", "Pd", "Pd", "Pd", "Ga", "Pd", "Te", "Pd", "Te", "Te", "Pd", "Te", "Pd", "Ga", "Ga", "Ga", "Ga", "Ga", "Ga", "P", "P", "P", "P", "P", "P", "Ga", "Ga", "Ga", "Ga", "Ga", "Ga", "P", "P", "P", "P", "P", "P", "Ga", "Ga", "Ga", "Ga", "Ga", "Ga", "P", "P", "P", "P", "P", "P", "Ga", "Ga", "Ga", "Ga", "Ga", "Ga", "P", "P", "P", "P", "P", "P", "Ga", "Ga", "Ga", "Ga", "Ga", "Ga", "P", "P", "P", "P", "P", "P", "Ga", "Ga", "Ga", "Ga", "Ga", "Ga", "P", "P", "P", "P", "P", "P", "Ga", "Ga", "Ga", "Ga", "Ga", "Ga", "P", "P", "P", "P", "P", "P", "Ga", "Ga", "Ga", "Ga", "Ga", "Ga", "P", "P", "P", "P", "P", "P", "Ga", "Ga", "Ga", "Ga", "Ga", "Ga", "Pd", "Te", "Te", "Te", "Pd", "Pd", "Pd", "Te", "Pd", "Pd", "Pd", "Pd", "Te", "Te", "Te", "Te", "Te", "Te", "Te", "Te", "Pd", "Pd", "Pd", "Pd", "Pd", "Pd", "Pd", "Pd", "Te", "Te", "Te", "Te", "Te", "Te", "Te", "Te", "Pd", "Pd", "Pd", "Pd", "Pd", "Pd", "Pd", "Pd", "Te", "Te", "Te", "Te"], "cartesian_positions_angstrom": [[-9.502, 12.062, -16.556], [-0.888, 3.45, -16.43], [-4.015, 6.06, -16.271], [-7.025, 8.622, -15.909], [-0.303, 1.027, -15.373], [-7.411, 11.604, -15.1], [-1.653, 5.576, -15.026], [-2.484, 10.075, -14.896], [1.487, 2.986, -15.03], [-7.928, 14.091, -13.846], [-2.138, 7.795, -13.418], [-5.787, 8.408, -13.432], [-5.573, 11.062, -13.19], [-9.319, 11.153, -13.28], [1.786, 4.738, -13.245], [-2.066, 3.597, -13.164], [1.092, 1.924, -12.732], [-4.226, 7.784, -11.662], [3.448, 3.809, -11.703], [-7.228, 7.704, -11.608], [-0.229, 7.792, -11.552], [0.065, 3.97, -11.624], [-7.503, 11.455, -11.388], [-3.93, 5.867, -10.258], [-3.805, 9.648, -10.235], [0.022, 1.922, -10.294], [-0.092, 5.838, -10.226], [-7.677, 13.501, -10.247], [-7.655, 9.533, -10.123], [1.901, 5.803, -8.913], [-2.0, 5.794, -8.858], [-9.629, 13.449, -8.882], [-1.938, 9.624, -8.825], [-5.712, 9.649, -8.817], [-9.623, 9.632, -8.827], [1.922, 3.856, -7.549], [-1.941, 3.853, -7.516], [-1.934, 7.7, -7.478], [-5.756, 7.705, -7.477], [-9.629, 11.561, -7.484], [-5.78, 11.565, -7.466], [-7.691, 7.716, -6.126], [-7.705, 11.56, -6.116], [-0.002, 7.701, -6.128], [-3.85, 7.705, -6.113], [-0.013, 0.002, -6.141], [0.002, 3.858, -6.149], [-7.708, 9.634, -4.769], [-7.708, 13.488, -4.769], [-3.854, 5.781, -4.769], [-3.854, 9.634, -4.769], [0.0, 1.927, -4.769], [0.0, 5.781, -4.769], [-5.781, 5.781, -3.406], [-5.781, 9.634, -3.406], [1.927, 5.781, -3.406], [-1.927, 5.781, -3.406], [-9.634, 9.634, -3.406], [1.927, 1.927, -3.406], [-5.781, 7.708, -2.044], [-5.781, 11.561, -2.044], [-1.927, 3.854, -2.044], [-1.927, 7.708, -2.044], [-9.634, 11.561, -2.044], [1.927, 3.854, -2.044], [0.0, 7.708, -0.681], [-3.854, 7.708, -0.681], [0.0, 0.0, -0.681], [0.0, 3.854, -0.681], [-3.854, 11.561, -0.681], [-7.708, 11.561, -0.681], [-3.854, 5.781, 0.681], [-3.854, 9.634, 0.681], [0.0, 1.927, 0.681], [0.0, 5.781, 0.681], [-7.708, 9.634, 0.681], [-7.708, 13.488, 0.681], [1.927, 5.781, 2.044], [-1.927, 5.781, 2.044], [-9.634, 9.634, 2.044], [1.927, 1.927, 2.044], [-5.781, 5.781, 2.044], [-5.781, 9.634, 2.044], [-1.927, 3.854, 3.406], [-1.927, 7.708, 3.406], [-9.634, 11.561, 3.406], [1.927, 3.854, 3.406], [-5.781, 7.708, 3.406], [-5.781, 11.561, 3.406], [0.0, 0.0, 4.769], [0.0, 3.854, 4.769], [-3.854, 11.561, 4.769], [-7.708, 11.561, 4.769], [0.0, 7.708, 4.769], [-3.854, 7.708, 4.769], [-0.03, 1.92, 6.166], [0.009, 5.775, 6.143], [-7.709, 9.63, 6.134], [-7.715, 13.501, 6.129], [-3.857, 5.779, 6.141], [-3.822, 9.635, 6.085], [-9.637, 13.48, 7.482], [-5.72, 9.627, 7.421], [-1.916, 5.785, 7.486], [1.894, 5.746, 7.561], [-5.795, 13.472, 7.499], [-5.801, 5.811, 7.496], [1.88, 3.786, 8.946], [-1.995, 7.716, 8.873], [-9.523, 11.573, 8.858], [-5.734, 11.497, 8.808], [-1.992, 3.888, 8.916], [-5.744, 7.757, 8.83], [-7.612, 15.333, 10.127], [-0.083, 3.879, 10.328], [-3.998, 4.274, 10.236], [-7.669, 8.072, 10.134], [-7.579, 11.095, 10.249], [-3.913, 7.597, 10.336], [-1.968, 5.765, 10.82], [-6.9, 13.287, 11.724], [-0.743, 1.616, 11.994], [-3.474, 9.81, 11.838], [-4.624, 5.956, 12.018], [-8.081, 9.537, 12.046], [-0.458, 4.18, 12.728], [-0.255, 6.85, 12.583], [-10.511, 11.94, 13.501], [-5.659, 10.421, 13.307], [-2.722, 7.478, 13.416], [-8.377, 13.65, 13.808], [-8.06, 11.014, 14.321], [-5.188, 7.987, 14.408], [0.889, 2.794, 14.792], [-2.232, 5.158, 14.685], [-1.814, 8.623, 15.728], [-4.684, 11.553, 15.684], [-7.304, 14.615, 16.001], [1.325, 5.813, 15.978], [-4.223, 9.11, 16.833], [-6.789, 12.237, 17.311], [1.894, 3.485, 17.41], [-1.201, 6.221, 16.974], [-6.149, 7.191, 17.022], [-8.646, 10.234, 16.854], [-0.091, 1.612, 17.15], [-3.239, 4.392, 17.117], [-3.731, 6.789, 18.28], [-6.435, 9.744, 18.338], [-9.203, 12.58, 18.448], [-0.659, 3.928, 18.418], [-3.185, 10.224, 19.535], [-5.999, 13.124, 19.824], [2.862, 4.421, 19.812], [-0.271, 7.319, 19.516], [-5.759, 10.712, 21.002], [-8.434, 13.17, 21.042], [0.411, 4.796, 20.851], [-2.679, 7.863, 20.702], [-7.456, 8.576, 21.007], [-10.547, 11.413, 21.511], [-1.69, 3.08, 20.789], [-4.606, 5.95, 20.856], [-5.108, 8.314, 22.308], [-8.149, 10.79, 22.487], [0.762, 2.414, 22.325], [-2.067, 5.534, 21.955]]}, "structure_relaxed_in_r2scan": {"lattice_angstrom": [[3.854, 3.854, 0.0], [-11.561, 11.561, 0.0], [-4.661, 1.562, 39.734]], "species": ["Te", "Te", "Te", "Te", "Pd", "Pd", "Pd", "Pd", "Ga", "Pd", "Te", "Pd", "Te", "Te", "Pd", "Te", "Pd", "Ga", "Ga", "Ga", "Ga", "Ga", "Ga", "P", "P", "P", "P", "P", "P", "Ga", "Ga", "Ga", "Ga", "Ga", "Ga", "P", "P", "P", "P", "P", "P", "Ga", "Ga", "Ga", "Ga", "Ga", "Ga", "P", "P", "P", "P", "P", "P", "Ga", "Ga", "Ga", "Ga", "Ga", "Ga", "P", "P", "P", "P", "P", "P", "Ga", "Ga", "Ga", "Ga", "Ga", "Ga", "P", "P", "P", "P", "P", "P", "Ga", "Ga", "Ga", "Ga", "Ga", "Ga", "P", "P", "P", "P", "P", "P", "Ga", "Ga", "Ga", "Ga", "Ga", "Ga", "P", "P", "P", "P", "P", "P", "Ga", "Ga", "Ga", "Ga", "Ga", "Ga", "P", "P", "P", "P", "P", "P", "Ga", "Ga", "Ga", "Ga", "Ga", "Ga", "Pd", "Te", "Te", "Te", "Pd", "Pd", "Pd", "Te", "Pd", "Pd", "Pd", "Pd", "Te", "Te", "Te", "Te", "Te", "Te", "Te", "Te", "Pd", "Pd", "Pd", "Pd", "Pd", "Pd", "Pd", "Pd", "Te", "Te", "Te", "Te", "Te", "Te", "Te", "Te", "Pd", "Pd", "Pd", "Pd", "Pd", "Pd", "Pd", "Pd", "Te", "Te", "Te", "Te"], "cartesian_positions_angstrom": [[-9.449, 12.112, -16.619], [-0.841, 3.486, -16.443], [-4.049, 5.765, -16.319], [-6.951, 8.647, -15.855], [-0.32, 0.973, -15.461], [-7.398, 11.574, -15.156], [-1.621, 5.596, -15.017], [-2.443, 10.085, -14.957], [1.552, 3.024, -15.138], [-7.964, 14.034, -13.792], [-2.174, 7.807, -13.433], [-5.78, 8.407, -13.42], [-5.622, 11.081, -13.162], [-9.366, 11.154, -13.325], [1.854, 4.738, -13.259], [-2.042, 3.616, -13.171], [0.995, 1.934, -12.906], [-4.249, 7.776, -11.63], [3.493, 3.812, -11.679], [-7.233, 7.697, -11.609], [-0.231, 7.791, -11.57], [0.114, 3.974, -11.631], [-7.559, 11.472, -11.396], [-3.922, 5.853, -10.25], [-3.81, 9.651, -10.227], [0.02, 1.933, -10.302], [-0.082, 5.845, -10.231], [-7.698, 13.504, -10.226], [-7.68, 9.538, -10.134], [1.904, 5.82, -8.922], [-1.992, 5.788, -8.863], [-9.647, 13.455, -8.872], [-1.94, 9.619, -8.824], [-5.732, 9.656, -8.83], [-9.628, 9.632, -8.827], [1.916, 3.867, -7.549], [-1.939, 3.858, -7.511], [-1.935, 7.697, -7.477], [-5.762, 7.709, -7.481], [-9.635, 11.561, -7.48], [-5.785, 11.567, -7.465], [-7.695, 7.714, -6.128], [-7.71, 11.559, -6.117], [-0.003, 7.701, -6.129], [-3.856, 7.706, -6.116], [-0.021, 0.002, -6.144], [0.002, 3.858, -6.149], [-7.708, 9.634, -4.769], [-7.708, 13.488, -4.769], [-3.854, 5.781, -4.769], [-3.854, 9.634, -4.769], [0.0, 1.927, -4.769], [0.0, 5.781, -4.769], [-5.781, 5.781, -3.406], [-5.781, 9.634, -3.406], [1.927, 5.781, -3.406], [-1.927, 5.781, -3.406], [-9.634, 9.634, -3.406], [1.927, 1.927, -3.406], [-5.781, 7.708, -2.044], [-5.781, 11.561, -2.044], [-1.927, 3.854, -2.044], [-1.927, 7.708, -2.044], [-9.634, 11.561, -2.044], [1.927, 3.854, -2.044], [0.0, 7.708, -0.681], [-3.854, 7.708, -0.681], [0.0, 0.0, -0.681], [0.0, 3.854, -0.681], [-3.854, 11.561, -0.681], [-7.708, 11.561, -0.681], [-3.854, 5.781, 0.681], [-3.854, 9.634, 0.681], [0.0, 1.927, 0.681], [0.0, 5.781, 0.681], [-7.708, 9.634, 0.681], [-7.708, 13.488, 0.681], [1.927, 5.781, 2.044], [-1.927, 5.781, 2.044], [-9.634, 9.634, 2.044], [1.927, 1.927, 2.044], [-5.781, 5.781, 2.044], [-5.781, 9.634, 2.044], [-1.927, 3.854, 3.406], [-1.927, 7.708, 3.406], [-9.634, 11.561, 3.406], [1.927, 3.854, 3.406], [-5.781, 7.708, 3.406], [-5.781, 11.561, 3.406], [0.0, 0.0, 4.769], [0.0, 3.854, 4.769], [-3.854, 11.561, 4.769], [-7.708, 11.561, 4.769], [0.0, 7.708, 4.769], [-3.854, 7.708, 4.769], [-0.028, 1.927, 6.165], [0.016, 5.786, 6.142], [-7.7, 9.632, 6.132], [-7.708, 13.504, 6.124], [-3.852, 5.787, 6.136], [-3.823, 9.642, 6.079], [-9.632, 13.49, 7.479], [-5.712, 9.63, 7.434], [-1.91, 5.814, 7.485], [1.9, 5.764, 7.571], [-5.79, 13.48, 7.494], [-5.803, 5.835, 7.486], [1.883, 3.807, 8.935], [-2.006, 7.764, 8.842], [-9.506, 11.58, 8.843], [-5.724, 11.514, 8.805], [-1.979, 3.924, 8.918], [-5.715, 7.759, 8.84], [-7.606, 15.346, 10.088], [-0.063, 3.864, 10.35], [-4.018, 4.287, 10.215], [-7.65, 8.092, 10.123], [-7.565, 11.105, 10.244], [-3.872, 7.55, 10.359], [-1.95, 5.619, 10.903], [-6.944, 13.328, 11.702], [-0.703, 1.617, 11.972], [-3.507, 9.829, 11.839], [-4.612, 5.926, 12.064], [-8.106, 9.553, 12.035], [-0.394, 4.142, 12.807], [-0.231, 6.835, 12.542], [-10.596, 11.888, 13.604], [-5.683, 10.415, 13.346], [-2.672, 7.484, 13.429], [-8.406, 13.565, 13.84], [-8.078, 10.964, 14.326], [-5.14, 7.996, 14.46], [0.878, 2.748, 14.821], [-2.207, 5.168, 14.696], [-1.797, 8.658, 15.741], [-4.66, 11.574, 15.682], [-7.326, 14.57, 16.017], [1.317, 5.798, 15.969], [-4.216, 9.124, 16.869], [-6.757, 12.185, 17.316], [1.849, 3.48, 17.368], [-1.197, 6.224, 17.014], [-6.13, 7.182, 17.046], [-8.663, 10.242, 16.867], [-0.116, 1.59, 17.121], [-3.198, 4.362, 17.139], [-3.753, 6.753, 18.318], [-6.462, 9.688, 18.334], [-9.195, 12.576, 18.388], [-0.675, 3.893, 18.417], [-3.257, 10.209, 19.566], [-5.989, 13.105, 19.832], [2.845, 4.323, 19.814], [-0.252, 7.288, 19.518], [-5.897, 10.628, 20.894], [-8.426, 12.976, 20.991], [0.387, 4.822, 20.79], [-2.692, 7.847, 20.71], [-7.563, 8.462, 21.216], [-10.64, 11.319, 21.584], [-1.642, 3.017, 20.779], [-4.603, 5.912, 20.867], [-5.167, 8.257, 22.403], [-8.198, 10.763, 22.51], [0.798, 2.322, 22.351], [-2.042, 5.507, 21.9]]}}], "notes_on_the_results": {"notes": ["in 1 of its 3 cells the two crystals have mixed, so the interface isn't abrupt: the barrier there is that of the mixed layer found, and not of the contact's own crystal and face, and the interface energy includes the heat of that reaction, as far as this thin cell and short search let it go", "the search could add or remove atoms at the chemical potentials given, as if from a reservoir, and the interface energy includes what that gained; had the two crystals been their only source, with pure elements left over, the same cells would give 0.99 J/m², or less if those elements reacted in turn"]}, "run_times": ["structure search with the learned potential PET-MAD, 3 runs (167 to 213 atoms): 699 to 844 s each on 16 vCPUs (AMD EPYC).", "r²SCAN relaxation in our DFT code, 2 runs (167 to 186 atoms): 900 to 1,313 s each on 16 vCPUs (Intel Xeon).", "r²SCAN single point in our DFT code (186 atoms): 623 s on 60 vCPUs (Intel Xeon).", "r²SCAN relaxation in our DFT code (213 atoms): 315 s on 60 vCPUs (Intel Xeon).", "r²SCAN single point in our DFT code, 2 runs (167 to 213 atoms): 159 to 260 s each on 60 vCPUs (AMD EPYC, Intel Xeon)."]}